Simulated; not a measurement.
{"formula": "Sc3CoGa3Ge2", "space_group": "P-62m", "property": "relaxed structure and formation energy", "method": {"name": "r²SCAN", "program": "dft", "known_error": "On alloys and other crystals with few anions or none in our tests, it missed measured formation enthalpies by 0.05 eV per atom and volumes by 1.5% on average. Its competing phases and elements may have used any of our builds. Put on one zero, their energies agreed within 0.13 meV per atom in nine of ten, but about one magnetic run in fifty ended in another state."}, "notes": ["A learned potential took the relaxation's first steps, and DFT finished it. No distortion of lower symmetry was looked for, except any that an order of spins or orbitals brings, so the crystal may be unstable against one.", "The hull is built from a list of measured and predicted phases of these elements, in the same method. Most of those were relaxed by a learned potential and then loosely by DFT, which in a few left the potential's cell as it was.", "In our tests the cohesive energies of 22 transition metals missed by 0.4 eV per atom on average, and a compound carries its elements' errors in proportion.", "The states at the Fermi level are averaged over about 0.1 eV.", "Our list of phases has no other structure of this formula, so none was compared.", "r²SCAN puts the magnetic metals Cr, Fe and Co too low in energy beside many of their compounds, so one that has been made can seem unstable, most of all where that element is among its competing phases. In our tests, the formation energies of CoSb, Co₂P, Zr₂Co, HfCo₂, FeGe, FeSi and Cr₃Si lay about 0.1 to 0.2 eV per atom above measured ones, but those of Pt's alloys with Cr or Fe (CrPt₃, FePt, FePt₃ and Fe₃Pt) lay about as far below."], "structure": {"cell": {"a": 6.627, "c": 3.94}, "sites": [["Sc", "3f", 0.3981, 0, 0], ["Co", "1a", 0, 0, 0], ["Ga", "3g", 0.7662, 0, 0.5], ["Ge", "2d", "1/3", "2/3", 0.5]], "relaxed_in": "r²SCAN", "before_relaxation": {"source": "a calculated one from the Open Quantum Materials Database", "space_group": "P-62m", "cell": {"a": 6.676, "c": 3.952}, "sites": [["Sc", "3f", 0.3993, 0, 0], ["Co", "1a", 0, 0, 0], ["Ga", "3g", 0.7654, 0, 0.5], ["Ge", "2d", "1/3", "2/3", 0.5]]}}, "values": {"formation_energy_eV_per_atom": -0.703, "energy_above_hull_meV_per_atom": 0, "cohesive_energy_eV_per_atom": 4.38, "band_gap_eV": 0.0, "states_at_fermi_level_per_eV_per_atom": 0.26, "unenhanced_sommerfeld_coefficient_mJ_per_K2_per_mol_of_atoms": 0.62, "density_g_per_cm3": 6.08, "volume_Å3_per_atom": 16.65, "magnetic_order": "none", "dimensions_of_bonding": 3, "is_polar": false, "nearest_neighbours_Å": {"Co–Ga": 2.51, "Ga–Ge": 2.6, "Sc–Co": 2.64}, "neighbours": {"Sc": "1 Co at 2.64 Å, 4 Ge at 2.83 Å, 6 Ga (4 at 3.03 and 2 at 3.14 Å) and 4 Sc at 3.51 Å", "Co": "6 Ga at 2.51 Å and 3 Sc at 2.64 Å", "Ga": "2 Co at 2.51 Å, 2 Ge at 2.60 Å, 2 Ga at 2.68 Å and 6 Sc (4 at 3.03 and 2 at 3.14 Å)", "Ge": "3 Ga at 2.60 Å and 6 Sc at 2.83 Å"}, "shortest_distances_of_other_pairs_Å": {"Ge–Ge": 3.83, "Co–Co": 3.94}, "lowest_mixture_of_other_formulas": [{"formula": "ScGe", "space_group": "Cmcm", "share_of_atoms": 0.356, "formation_energy_eV_per_atom": -0.895, "structure_is_from": "the Materials Project"}, {"formula": "ScCoGa5", "space_group": "P4/mmm", "share_of_atoms": 0.311, "formation_energy_eV_per_atom": -0.436, "structure_is_from": "the Materials Project"}, {"formula": "Sc3CoGa5", "space_group": "P-62m", "share_of_atoms": 0.2, "formation_energy_eV_per_atom": -0.651, "structure_is_by_analogy": true}, {"formula": "ScCoGe", "space_group": "Pnma", "share_of_atoms": 0.133, "formation_energy_eV_per_atom": -0.686, "structure_is_from": "the Materials Project"}], "energy_above_that_mixture_meV_per_atom": -28}, "notes_on_the_results": {"notes": ["The formation energy is relative to hcp Sc (ferromagnetic in r²SCAN, unlike the real metal; the moments lower that metal by about 40 meV per Sc atom), ferromagnetic fcc Co (lower in r²SCAN than its usual form), α-Ga and diamond Ge.", "The relaxed crystal is itself among the listed phases, one from OQMD.", "No lower state came from starting with parallel or opposed spins."]}, "run_times": {"relaxation_and_ground_state": ["The learned potential PET-OMat, first guess at the structure, which DFT may not use (9 atoms): 11 s on 4 vCPUs (AMD EPYC).", "r²SCAN single point, 10 runs: from 8 s (9 atoms, 243 k-points, light settings) to 44 s (18 atoms, 135 k-points, spin-polarised, light settings) on 4 vCPUs (AMD EPYC), summing to 2.8 min.", "r²SCAN single point, 2 runs (18 atoms, spin-polarised, light settings): 23 s (162 k-points) and 95 s (180 k-points) on 16 vCPUs.", "r²SCAN relaxation (9 atoms, 360 k-points, 5 steps): 25 s on 4 vCPUs (AMD EPYC).", "r²SCAN single point with band energies (9 atoms, 360 k-points, bands at 144 k-points): 7 s on 16 vCPUs (AMD EPYC).", "Together these used 47 vCPU-minutes."]}}